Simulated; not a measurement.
{"formula": "Sr5GeBi2", "space_group": "Pnma", "property": "relaxed structure and formation energy", "method": {"name": "r²SCAN+rVV10", "program": "our DFT code"}, "notes": ["A learned potential took the relaxation's first steps, and DFT finished it. No distortion of lower symmetry was looked for, except any that an order of spins or orbitals brings, so the crystal may be unstable against one.", "The values with spin–orbit coupling rest on a further run, with no atom moved. All the others leave it out. In our tests on six compounds, our DFT code and VASP differed by 0.01 eV per atom on average in the coupling's effect on the formation energy.", "The hull is built from a list of measured and predicted phases of these elements, in the same method. Most of those were relaxed by a learned potential and then loosely by DFT, which in a few left the potential's cell as it was.", "Without spin–orbit coupling, which lowers free atoms of Tl, Pb, Bi and Po, the cohesive energy is too high.", "A label such as Sr1 counts that element's sites, in the structure's order.", "Our list of phases has no other structure of this formula, so none was compared.", "Its band edges weren't searched for again with spin–orbit coupling, so its gap with that may be too wide. Its two gaps alone don't show whether spin–orbit coupling has inverted the bands.", "Without spin–orbit coupling, the gap in r²SCAN+rVV10 of a compound of Pb, Bi or Po can be far wider than the real one, as it is in PbTe and Bi₂Te₃.", "With spin–orbit coupling a gap in r²SCAN+rVV10 is usually too narrow, unless the bands are inverted, so it needn't be nearer the real one than the gap without."], "caution": "Some of these results are doubtful; see the notes after them.", "values": {"formation_energy_eV_per_atom": -0.984, "energy_above_hull_meV_per_atom": 0, "cohesive_energy_eV_per_atom": 3.34, "band_gap_eV": 0.53, "gap_is_direct": true, "least_direct_gap_eV": 0.53, "density_g_per_cm3": 5.27, "volume_Å3_per_atom": 36.6, "magnetic_order": "none", "formation_energy_with_spin_orbit_eV_per_atom": -0.969, "band_gap_with_spin_orbit_eV": 0.35, "least_direct_gap_with_spin_orbit_eV": 0.35, "dimensions_of_bonding": 3, "is_polar": false, "nearest_neighbours_Å": {"Sr–Ge": 3.1, "Sr–Bi": 3.45}, "neighbours": {"Sr1": "1 Ge at 3.36 Å, 4 Bi (2 at 3.45 and 2 at 3.48 Å) and 7 Sr at 3.74 to 4.34 Å", "Sr2": "1 Ge at 3.11 Å, 4 Bi (2 at 3.54 and 2 at 3.61 Å) and 8 Sr at 4.11 to 4.38 Å", "Sr3": "1 Ge at 3.20 Å, 4 Bi (2 at 3.51 and 2 at 3.52 Å) and 7 Sr at 3.74 to 4.27 Å", "Sr4": "2 Ge at 3.10 and 3.18 Å, 3 Bi (1 at 3.49, 1 at 3.58 and 1 at 4.18 Å) and 7 Sr at 3.69 to 4.19 Å", "Ge": "7 Sr at 3.10 to 3.36 Å", "Bi": "9 Sr (8 at 3.45 to 3.61 and 1 at 4.18 Å)"}, "lowest_mixture_of_other_formulas": [{"formula": "Sr5Bi3", "space_group": "P6_3/mcm", "share_of_atoms": 0.5, "formation_energy_eV_per_atom": -1.096, "structure_is_from": "the Materials Project"}, {"formula": "Sr5Ge2Bi", "space_group": "I4/mcm", "share_of_atoms": 0.5, "formation_energy_eV_per_atom": -0.847, "structure_is_from": "Alexandria"}], "energy_above_that_mixture_meV_per_atom": -12}, "structure": {"cell": {"a": 13.692, "b": 9.987, "c": 8.565}, "sites": [["Sr", "4c", 0.0003, 0.25, 0.0542], ["Sr", "4c", 0.1936, 0.25, 0.6524], ["Sr", "4c", 0.2859, 0.25, 0.1758], ["Sr", "8d", 0.0807, 0.5256, 0.3299], ["Ge", "4c", 0.0066, 0.25, 0.4458], ["Bi", "8d", 0.1691, 0.0053, 0.9491]], "relaxed_in": "r²SCAN+rVV10", "before_relaxation": {"source": "a guess, made by putting other elements into another crystal's structure, and relaxing or resizing it with learned potentials", "space_group": "Pnma", "cell": {"a": 13.844, "b": 10.067, "c": 8.585}, "sites": [["Sr", "4c", 0.0008, 0.25, 0.0546], ["Sr", "4c", 0.1929, 0.25, 0.6508], ["Sr", "4c", 0.2871, 0.25, 0.1736], ["Sr", "8d", 0.0822, 0.5243, 0.3303], ["Ge", "4c", 0.0055, 0.25, 0.4454], ["Bi", "8d", 0.1689, 0.0051, 0.9486]]}}, "notes_on_the_results": {"notes": ["With a gap as narrow as this crystal's, r²SCAN+rVV10 can put the wrong valley lowest, as it does in Ge.", "The formation energy is relative to fcc Sr (ferromagnetic in r²SCAN+rVV10, unlike the real metal; the moments lower that metal by about 8 meV per Sr atom), diamond Ge and rhombohedral Bi.", "The relaxed crystal is itself among the listed phases, one built by analogy with a form of Ce₅GeBi₂.", "No moments survive from a start with parallel spins.", "The band gap is direct, at Γ."], "on_the_method": {"known_error": "On compounds with a large volume per atom in our tests, it missed measured formation enthalpies by 0.06 eV per atom and volumes by 1.7% on average. Its competing phases and elements may have used any of our builds. Put on one zero, their energies agreed within 0.13 meV per atom in nine of ten, but about one magnetic run in fifty ended in another state."}}, "run_times": {"relaxation_and_ground_state": ["The learned potential PET-MAD, first guess at the structure, which DFT may not use (32 atoms): 14 s on 4 vCPUs (Intel Xeon).", "Our DFT code, r²SCAN+rVV10 single point (32 atoms, 8 k-points, spin-polarised): 18 s on 16 vCPUs (AMD EPYC).", "Our DFT code, r²SCAN+rVV10 single point (32 atoms, 12 k-points): 48 s on 4 vCPUs (AMD EPYC).", "Our DFT code, r²SCAN+rVV10 relaxation, 2 runs (32 atoms): 24 s (36 k-points, 2 steps) and 42 s (24 k-points, 7 steps) on 16 vCPUs (AMD EPYC).", "Our DFT code, r²SCAN+rVV10 single point with band energies, 2 runs (32 atoms, 24 k-points): 18 s (bands at 4 k-points) and 55 s (bands at 42 k-points) on 16 vCPUs (AMD EPYC).", "Our DFT code, r²SCAN+rVV10+SOC single point with band energies (32 atoms, 12 k-points, bands at 10 k-points): 63 s on 16 vCPUs (AMD EPYC).", "Together these used 63 vCPU-minutes."]}}